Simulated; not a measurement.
{"formula": "CoGeOSe", "space_group": "Pca2_1", "property": "relaxed structure and formation energy", "method": {"name": "r²SCAN", "program": "dft", "known_error": "On compounds other than oxides and halides in our tests, it missed measured formation enthalpies by 0.06 eV per atom and volumes by 1.6% on average. Its competing phases and elements may have used any of our builds. Put on one zero, their energies agreed within 0.13 meV per atom in nine of ten, but about one magnetic run in fifty ended in another state."}, "notes": ["A learned potential took the relaxation's first steps, and DFT finished it. No distortion of lower symmetry was looked for, except any that an order of spins or orbitals brings, so the crystal may be unstable against one.", "The hull is built from a list of measured and predicted phases of these elements, in the same method. Most of those were relaxed by a learned potential and then loosely by DFT, which in a few left the potential's cell as it was.", "In our tests the cohesive energies of 22 transition metals missed by 0.4 eV per atom on average, and a compound carries its elements' errors in proportion.", "Our list of phases has no other structure of this formula, so none was compared.", "Its gap is called direct or indirect in the zone of the magnetic cell, which is twice as large as the crystal's primitive cell and folds its bands.", "r²SCAN can choose the wrong magnetic order, or give one to a crystal that really has none.", "r²SCAN puts the magnetic metals Cr, Fe and Co too low in energy beside many of their compounds, so this crystal's energy above the hull may be too high."], "caution": "Some of these results are doubtful; see the notes after them.", "values": {"formation_energy_eV_per_atom": -0.63, "energy_above_hull_meV_per_atom": 234, "cohesive_energy_eV_per_atom": 4.12, "band_gap_eV": 0.89, "gap_is_direct": false, "least_direct_gap_eV": 0.91, "density_g_per_cm3": 5.03, "volume_Å3_per_atom": 18.7, "magnetic_order": "antiferromagnetic", "kind_of_order_is_decided_in_this_method": true, "net_moment_μB_per_formula_unit": 0.0, "dimensions_of_bonding": 3, "is_polar": true, "nearest_neighbours_Å": {"Ge–O": 1.9, "Co–O": 1.94, "Co–Se": 2.4}, "neighbours": {"Co": "1 O at 1.94 Å, 4 Se (3 at 2.40 to 2.45 and 1 at 3.19 Å) and 2 Ge at 3.14 and 3.18 Å", "Ge": "2 O at 1.90 and 1.94 Å (105° apart) and 1 Se at 2.64 Å [GeO₂Se trigonal pyramid]", "O": "2 Ge at 1.90 and 1.94 Å and 1 Co at 1.94 Å", "Se": "4 Co (3 at 2.40 to 2.45 and 1 at 3.19 Å) and 1 Ge at 2.64 Å"}, "shortest_distances_of_other_pairs_Å": {"Ge–Ge": 3.59, "Co–Co": 3.69}, "lowest_mixture_of_other_formulas": [{"formula": "GeO2", "space_group": "P4_2/mnm", "share_of_atoms": 0.375, "formation_energy_eV_per_atom": -1.818, "structure_is_from": "the Materials Project"}, {"formula": "Co2Ge3Se3", "space_group": "R-3", "share_of_atoms": 0.333, "formation_energy_eV_per_atom": -0.319, "structure_is_from": "the Materials Project"}, {"formula": "CoSe", "space_group": "F-43m", "share_of_atoms": 0.25, "formation_energy_eV_per_atom": -0.304, "structure_is_by_analogy": true}, {"formula": "Co", "share_of_atoms": 0.042}], "energy_above_that_mixture_meV_per_atom": 234}, "structure": {"cell": {"a": 7.875, "b": 6.827, "c": 5.565}, "sites": [["Co", "4a", 0.0957, 0.1546, 0], ["Ge", "4a", 0.106, 0.613, 0.1048], ["O", "4a", 0.0251, 0.413, 0.8973], ["Se", "4a", 0.0998, 0.1186, 0.4282]], "relaxed_in": "r²SCAN", "before_relaxation": {"source": "a calculated one from the Open Quantum Materials Database", "space_group": "Pca2_1", "cell": {"a": 7.67, "b": 6.974, "c": 5.702}, "sites": [["Co", "4a", 0.09, 0.1604, 0], ["Ge", "4a", 0.1122, 0.6111, 0.096], ["O", "4a", 0.0238, 0.4149, 0.8904], ["Se", "4a", 0.0948, 0.1225, 0.4229]]}}, "notes_on_the_results": {"notes": ["Through its 1 O and 4 Se, Co shares edges with 4 Co and 1 Ge, and corners with 4 Co (Co–Se–Co 132 to 170°) and 4 Ge. Through its 2 O and 1 Se, Ge shares an edge with 1 Co, and corners with 4 Co and 2 Ge (Ge–O–Ge 139°).", "The formation energy is relative to ferromagnetic fcc Co (lower in r²SCAN than its usual form), diamond Ge, O₂ molecules and trigonal Se.", "In its magnetic order, a distortion shifts atoms by up to 0.01 Å, which is averaged out in the structure that is given.", "Without a U, the gap in r²SCAN of a compound with moments on an open d shell can be several times too narrow."]}, "run_times": {"relaxation_and_ground_state": ["The learned potential PET-OMat, first guess at the structure, which DFT may not use (16 atoms): 12 s on 4 vCPUs (AMD EPYC).", "r²SCAN single point, 8 runs (16 atoms): from 15 s (48 k-points, light settings) to 32 s (48 k-points, spin-polarised, light settings) on 4 vCPUs (AMD EPYC), summing to 3.5 min.", "r²SCAN single point, 15 runs (spin-polarised): from 12 s (16 atoms, 48 k-points, light settings) to 40 s (32 atoms, 75 k-points) on 16 vCPUs (AMD EPYC), summing to 4.9 min.", "r²SCAN relaxation, 2 runs (spin-polarised, 8 steps): 33 s (16 atoms, 72 k-points) and 63 s (32 atoms, 36 k-points) on 16 vCPUs (AMD EPYC).", "r²SCAN single point with band energies, 2 runs (32 atoms, 75 k-points, spin-polarised): 80 s (bands at 25 k-points) and 2.5 min (bands at 92 k-points) on 16 vCPUs (AMD EPYC).", "Together these used 3.0 vCPU-hours."]}}